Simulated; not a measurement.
{"formula": "MgB2O4", "space_group": "C2/c", "property": "Bader charges", "method": {"name": "r²SCAN, with Bader's analysis of the density", "program": "our DFT code", "known_error": "In our tests on over 100 crystals, our DFT code's and VASP's mean charges of an element differed by 0.01 e in the median, and by about 0.3 e at most, in perchlorates, where our DFT code's match a calculation with all the electrons."}, "notes": ["A Bader charge is not an oxidation state: in a salt it's usually smaller, and in an alloy it also counts how the atoms share the space.", "Our own script averages the atoms' charges, and gives any maximum of the density on a bond between two like atoms of a non-metal or metalloid to those atoms.", "The remaining notes are on the crystal's structure and ground state.", "The gap in r²SCAN is typically 20 to 30% too narrow, by our tests."], "values": {"mean_charges_e": {"Mg": 1.77, "B": 2.43, "O": -1.66}, "mean_basin_volumes_Å3": {"Mg": 4.7, "B": 1.2, "O": 11.9}}, "structure": {"cell": {"a": 9.274, "b": 5.597, "c": 4.439, "beta": 108.08}, "sites": [["Mg", "4e", 0, 0.1691, 0.25], ["B", "8f", 0.188, 0.392, 0.879], ["O", "8f", 0.1394, 0.4131, 0.538], ["O", "8f", 0.143, 0.151, 0.9774]], "relaxed_in": "r²SCAN", "starting_structure": "a calculated one from the Open Quantum Materials Database"}, "ground_state": {"method": "r²SCAN", "program": "our DFT code", "energy_above_hull_meV_per_atom": 34, "magnetic_order": "none"}, "run_times": {"this_property": ["Our DFT code, r²SCAN single point with Bader charges (14 atoms, 432 k-points): 9 s on 16 vCPUs (AMD EPYC)."]}}